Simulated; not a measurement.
{"formula": "RbTlRhF6", "space_group": "P312", "property": "magnetocrystalline anisotropy and orbital moments", "method": {"name": "r²SCAN with spin–orbit coupling, by second variation with a local stand-in for r²SCAN's exchange–correlation kernel in the spins' response", "program": "dft", "known_error": "Our tests hardly cover such a crystal, and so don't give its error."}, "notes": ["In the calculated order, spins are opposed in all of the Rh–Rh pairs at 5.37 Å and in none at 6.22 Å. The real crystal's pattern can be another.", "Orbital moments are means over a site's atoms, within atomic spheres, in second variation, and positive where parallel to the atom's spin.", "With 4d and 5d ions we have set three insulators against measurements, whose sizes are uncertain by a factor of two or three. For SrRu₂O₆ and NaOsO₃ r²SCAN gave the measured easy axis, but a smaller size, by up to about five times, or fifteen with canting left out. For (NH₄)₂ReF₆, with rubidium standing in for its ammonium, it gave about twice the size that a powder's susceptibility suggests, and the other sign.", "The finest k-mesh has 384 points, with 196 empty bands and a smearing of 0.05 eV.", "The anisotropy is for 0 K, and includes the dipolar energy. We haven't tested the orbital moments against measurements.", "The remaining notes are on the crystal's structure and ground state.", "The magnetic orders were compared without spin–orbit coupling, which is strong on Rh, and can change which is lowest.", "r²SCAN can choose the wrong magnetic order, or give one to a crystal that really has none."], "caution": "Some of these results are doubtful; see the notes after them.", "values": {"anisotropy_constant_MJ_per_m3": -0.66, "anisotropy_energy_meV_per_magnetic_atom": -0.74, "easy_plane_at_right_angles_to": "c", "direction_is_clear_of_the_known_error": null, "orbital_moments_μB": {"spins along c": {"Rh": 0.066, "F": 0.004}, "spins along [1 −1 0]": {"Rh": 0.069, "F": 0.005}}}, "structure": {"cell": {"a": 6.218, "c": 5.373}, "sites": [["Rb", "1a", 0, 0, 0], ["Tl", "1d", "1/3", "2/3", 0.5], ["Rh", "1f", "2/3", "1/3", 0.5], ["F", "6l", 0.408, 0.0761, 0.7022]], "relaxed_in": "r²SCAN", "starting_structure": "a calculated one from the Alexandria database"}, "ground_state": {"method": "r²SCAN", "program": "dft", "energy_above_hull_meV_per_atom": 65, "magnetic_order": "antiferromagnetic"}, "notes_on_the_results": {"notes": ["These values may be far off, even in sign, since it is an insulator whose Rh has 3 of one spin's d orbitals, and 3 of the other's, over 80% full.", "Spin–orbit coupling is added to the collinear state by second variation. In r²SCAN the spin moments within atomic spheres are Tl ±0.09, Rh ±0.37, F ±0.06 μB. Without spin–orbit coupling, and on a rough k-mesh, the gap is about 0.3 eV.", "The spins come out lying in the plane at right angles to c. Along c they cost 0.74 meV per magnetic atom more, so K = −0.66 MJ/m³, to within about 0.01 from the k-points and their smearing.", "In meV per magnetic atom, the energy along [1 −1 0] less that along c is made of −0.74 from spin–orbit coupling in second variation and +0.00 from the dipolar fields of every atom's moment, an anion's too (without a sample's shape). Half the change in each element's spin–orbit energy is Rb −0.01, Tl −0.01, Rh −0.76, F +0.01. That splits what two elements cause together equally between them, and would add up to the first part if second order were exact.", "The DFT code's own check of how the spins respond is poor here, so second variation may be far off a self-consistent result.", "The remaining notes are on the crystal's structure and ground state.", "Without a U, the gap in r²SCAN of a compound with moments on an open d shell can be several times too narrow."]}, "run_times": {"this_property": ["r²SCAN single point with force-theorem magnetic anisotropy (18 atoms, 48 k-points, spin-polarised): 3.8 min on 4 vCPUs (Intel Xeon).", "r²SCAN single point with force-theorem magnetic anisotropy (18 atoms, 48 k-points, 384-point k-mesh for the non-self-consistent bands, spin-polarised): 4.9 min on 16 vCPUs (Intel Xeon).", "pymatgen, Ewald sums of magnetic dipoles: 1 s on 4 vCPUs (AMD EPYC).", "Together these used 94 vCPU-minutes."]}}